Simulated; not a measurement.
{"material": "amorphous Si₈₉La₁₁ oxynitride with 6% N", "family": "silicate glasses and oxynitrides", "design": {"base": "Si", "second": "La", "second_percent": 11, "third": null, "third_percent": 0, "fourth": null, "fourth_percent": 0, "nitrogen": 6}, "nominal_atomic_percent": {"La": 3.81, "N": 3.92, "O": 61.46, "Si": 30.81}, "method": "One cell of this glass, which learned potentials quenched from the melt and DFT then relaxed. One cell's values scatter about the glass's. Springs kept the hot anions from pairing. So fast a quench leaves more disorder than a real glass has, and the composition may really crystallise or unmix. VASP then calculated the cells in r²SCAN+rVV10 at one k-point, without spin. A cell counts as relaxed if no force is over 0.15 eV/Å. A learned potential proposes how the ions follow a strain or a field, and directions in which it slides are pinned. That can leave one cell's modulus a fifth too high. The moduli are Voigt's averages, an upper bound. Neighbours are counted within 1.32 times the cation's usual distance to its three nearest anions, and their means are over the cations. The mean bond length averages each kind of bond's median. The formation energy is from the elements' crystals and molecules, whose runs had their own cutoff and k-meshes, with no correction. The electrons' responses are plain r²SCAN's. The spectrum is of independent electrons on a finer mesh, with the empty bands raised by HSE06's shift. Tauc's line is fitted where α is 30,000 to 200,000 per cm, and no gap is given where it ends well below the cells' lowest transitions. The index is at 633 nm, from ε∞ in a finite field, with that spectrum's dispersion.", "check_against_measurements": {"summary": "Against measurements on dense films and bulk glasses of oxides and oxynitrides, this method's mean error, and its root-mean-square error in a change, were: density 1% low and 5% (45 cases); Young's modulus 18% low and 21% (29 cases); index 1% high and 3% (34 cases); dielectric constant κ 3% low and 37% (76 cases); Tauc gap 13% low and 23% (31 cases, and 1 with no value). Over amorphous materials of all sorts, they were 1% high and 2% for 50 bond lengths, and 1% high and 13% for 53 coordination numbers. No formation energy or thermal conductivity was compared.", "properties": {"density": {"bar": "met", "least_change_taken_as_resolved": "12%"}, "Young's modulus": {"bar": "missed, with an error in a change of 21% (23% among films), against a bar of 11% and 64% for predicting no change", "least_change_taken_as_resolved": "26%"}, "refractive index": {"bar": "missed, with an error in a change of 4.1% among films, against a bar of 3.5% and 19% for predicting no change", "least_change_taken_as_resolved": "7%"}, "dielectric constant κ": {"bar": "missed, with an error in a change of 37% (45% among films), against a bar of 15% and 90% for predicting no change", "least_change_taken_as_resolved": "45%"}, "Tauc gap": {"bar": "missed, with an error in a change of 23%, against a bar of 9% and 39% for predicting no change", "least_change_taken_as_resolved": "26%"}, "mean bond length": {"bar": "missed, with an error in a change of 2.7% among films, against a bar of 2% and 22% for predicting no change", "least_change_taken_as_resolved": "4%"}, "mean coordination number": {"bar": "missed, with an error in a change of 13% (15% among films), against a bar of 10% and 69% for predicting no change", "least_change_taken_as_resolved": "17%"}}}, "atoms_in_the_cell": {"La": 4, "N": 4, "O": 62, "Si": 31}, "density_g_per_cm3": 2.918, "youngs_modulus_gpa": 80.848, "mean_coordination": 4.314, "mean_bond_length_angstrom": 1.798, "formation_energy_ev_per_atom": -2.937, "static_dielectric_constant": 5.887, "refractive_index": 1.594, "tauc_gap_ev": 6.247, "bulk_modulus_gpa": 53.921, "shear_modulus_gpa": 32.337, "electronic_dielectric_constant": 2.508, "hse06_gap_between_levels_at_gamma_ev": 5.56, "failures": [], "structure_from_the_learned_potential": {"cubic_cell_side_angstrom": 11.209, "positions_angstrom": {"La": [[5.88, 7.218, 9.19], [7.151, 3.042, 8.826], [6.673, 10.361, 7.329], [6.454, 0.593, 3.468]], "N": [[4.536, 1.845, 2.546], [5.198, 9.935, 9.334], [5.081, 3.665, 7.247], [2.126, 1.32, 1.064]], "O": [[6.308, 7.698, 7.014], [5.568, 2.96, 4.603], [8.413, 9.412, 8.317], [4.803, 0.681, 0.129], [1.026, 5.665, 3.914], [7.697, 5.792, 9.206], [6.763, 10.095, 0.347], [7.487, 0.845, 5.94], [7.739, 7.711, 10.874], [10.581, 9.252, 6.882], [1.111, 6.847, 8.49], [0.638, 2.1, 9.055], [0.323, 4.14, 7.39], [3.33, 4.162, 3.793], [2.026, 5.071, 1.623], [2.928, 7.478, 2.024], [8.355, 3.438, 2.056], [3.969, 3.217, 0.263], [0.802, 8.983, 4.755], [9.44, 8.903, 4.409], [1.365, 6.936, 11.106], [6.082, 5.416, 5.481], [10.688, 6.925, 5.677], [6.042, 4.911, 0.998], [0.629, 4.69, 9.917], [3.335, 1.7, 4.932], [10.55, 1.704, 2.005], [8.049, 0.777, 1.964], [1.815, 11.038, 6.057], [2.859, 10.101, 1.783], [4.833, 7.541, 4.875], [10.19, 0.697, 10.587], [7.1, 3.028, 11.01], [7.947, 8.372, 2.223], [4.298, 8.644, 0.184], [2.587, 10.437, 10.383], [8.583, 5.319, 0.438], [10.138, 6.727, 10.045], [10.81, 9.558, 9.543], [3.32, 8.134, 9.13], [2.668, 3.722, 8.601], [7.544, 3.419, 6.154], [8.715, 2.011, 4.051], [10.037, 0.322, 8.062], [5.868, 10.03, 4.991], [1.21, 0.713, 3.619], [10.363, 4.373, 5.04], [3.605, 6.06, 7.775], [5.025, 9.066, 2.719], [9.631, 6.471, 3.386], [2.411, 8.385, 6.743], [9.801, 2.283, 6.394], [1.121, 3.172, 2.949], [3.842, 5.935, 0.088], [0.521, 10.321, 0.756], [1.011, 2.394, 5.651], [5.034, 4.691, 9.588], [7.422, 7.362, 4.575], [9.344, 9.618, 0.506], [3.3, 9.598, 4.567], [9.33, 2.732, 9.072], [6.791, 0.727, 9.383]], "Si": [[10.631, 8.537, 5.456], [0.94, 1.698, 2.334], [9.93, 9.914, 8.207], [8.404, 2.121, 5.634], [4.103, 2.71, 3.899], [3.788, 8.812, 1.708], [2.514, 6.393, 0.895], [2.549, 7.329, 7.957], [10.712, 5.845, 4.466], [1.054, 3.63, 8.757], [5.981, 3.88, 5.896], [4.786, 9.049, 4.343], [7.904, 8.997, 0.706], [5.945, 11.056, 10.434], [8.998, 1.977, 2.417], [2.016, 10.874, 0.645], [8.607, 7.761, 3.581], [8.614, 6.336, 10.406], [10.503, 10.366, 10.929], [1.897, 4.55, 3.128], [3.889, 1.763, 1.018], [1.827, 1.135, 5.071], [0.475, 6.3, 9.894], [4.762, 4.586, 0.029], [3.781, 9.415, 10.018], [7.536, 4.131, 0.84], [10.308, 1.505, 9.174], [4.031, 4.474, 8.201], [10.993, 3.319, 6.113], [2.075, 9.494, 5.587], [6.2, 6.994, 5.556]]}}, "structure_relaxed_by_dft": {"cubic_cell_side_angstrom": 11.208, "positions_angstrom": {"La": [[5.861, 7.224, 9.195], [7.18, 3.069, 8.834], [6.625, 10.392, 7.323], [6.437, 0.614, 3.473]], "N": [[4.534, 1.86, 2.544], [5.198, 9.951, 9.333], [5.093, 3.627, 7.26], [2.125, 1.321, 1.055]], "O": [[6.273, 7.71, 7.017], [5.57, 2.969, 4.598], [8.384, 9.444, 8.308], [4.804, 0.689, 0.128], [1.024, 5.664, 3.927], [7.676, 5.793, 9.209], [6.76, 10.093, 0.343], [7.467, 0.87, 5.943], [7.743, 7.709, 10.88], [10.577, 9.258, 6.886], [1.125, 6.838, 8.481], [0.66, 2.092, 9.08], [0.338, 4.123, 7.401], [3.328, 4.173, 3.803], [2.024, 5.081, 1.625], [2.938, 7.487, 2.014], [8.344, 3.432, 2.061], [3.962, 3.231, 0.272], [0.795, 8.979, 4.746], [9.434, 8.902, 4.411], [1.362, 6.947, 11.1], [6.056, 5.418, 5.507], [10.681, 6.925, 5.687], [6.038, 4.931, 1.018], [0.632, 4.69, 9.928], [3.344, 1.703, 4.936], [10.551, 1.703, 2.009], [8.041, 0.773, 1.975], [1.84, 11.023, 6.056], [2.893, 10.117, 1.758], [4.828, 7.537, 4.849], [10.2, 0.684, 10.605], [7.056, 3.04, 11.02], [7.929, 8.362, 2.233], [4.296, 8.634, 0.155], [2.575, 10.435, 10.363], [8.584, 5.306, 0.425], [10.135, 6.724, 10.028], [10.785, 9.537, 9.551], [3.324, 8.14, 9.107], [2.682, 3.725, 8.624], [7.554, 3.437, 6.143], [8.731, 2.012, 4.053], [10.059, 0.323, 8.075], [5.862, 10.029, 4.98], [1.222, 0.709, 3.614], [10.368, 4.365, 5.051], [3.629, 6.049, 7.776], [5.045, 9.064, 2.695], [9.627, 6.463, 3.391], [2.435, 8.361, 6.712], [9.796, 2.278, 6.412], [1.13, 3.17, 2.949], [3.839, 5.936, 0.072], [0.532, 10.299, 0.762], [1.01, 2.376, 5.654], [5.046, 4.692, 9.591], [7.425, 7.347, 4.591], [9.343, 9.612, 0.533], [3.296, 9.591, 4.529], [9.354, 2.738, 9.098], [6.789, 0.748, 9.379]], "Si": [[10.626, 8.538, 5.462], [0.945, 1.698, 2.328], [9.914, 9.915, 8.211], [8.41, 2.131, 5.63], [4.099, 2.72, 3.897], [3.804, 8.814, 1.685], [2.514, 6.399, 0.888], [2.563, 7.317, 7.94], [10.707, 5.841, 4.478], [1.067, 3.624, 8.775], [5.981, 3.877, 5.901], [4.786, 9.046, 4.316], [7.898, 8.996, 0.718], [5.947, 11.066, 10.434], [9.0, 1.974, 2.417], [2.018, 10.877, 0.634], [8.601, 7.753, 3.588], [8.611, 6.341, 10.402], [10.503, 10.347, 10.943], [1.894, 4.555, 3.129], [3.887, 1.769, 1.016], [1.835, 1.124, 5.071], [0.478, 6.303, 9.885], [4.769, 4.59, 0.033], [3.776, 9.422, 9.997], [7.523, 4.136, 0.851], [10.326, 1.497, 9.194], [4.05, 4.463, 8.208], [10.998, 3.307, 6.122], [2.081, 9.48, 5.566], [6.185, 6.997, 5.557]]}}, "run_times": ["melt and quench on the learned potential PET-MAD-S 1.6 (with VASP's single points, to correct its pressure), 6 runs (101 atoms): 3,237 to 3,638 s each on 4 vCPUs (Intel Xeon).", "r²SCAN+rVV10 relaxation in VASP, 6 runs (101 atoms): 338 to 3,074 s each on 16 vCPUs (AMD EPYC, Intel Xeon).", "r²SCAN response to a field in VASP, 4 runs (101 atoms): 964 to 1,842 s each on 16 vCPUs (AMD EPYC, Intel Xeon).", "r²SCAN response to a field in VASP (again, by damped steps, as the Born charges had missed their sum rule) (101 atoms): 2,418 s on 16 vCPUs (AMD EPYC).", "r²SCAN+rVV10 force constants in VASP, 4 runs (101 atoms): 484 to 1,124 s each on 16 vCPUs (AMD EPYC).", "r²SCAN+rVV10 elastic constants in VASP, 6 runs (101 atoms): 794 to 1,490 s each on 16 vCPUs (AMD EPYC, Intel Xeon).", "HSE06 levels in VASP, 4 runs (101 atoms): 218 to 329 s each on 16 vCPUs (AMD EPYC).", "r²SCAN optical spectrum in VASP, 4 runs (101 atoms): 666 to 791 s each on 16 vCPUs (AMD EPYC, Intel Xeon)."]}